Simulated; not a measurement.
{"formula": "Nb3Al", "space_group": "Pm-3n", "property": "the elastic constants, and the bulk, shear and Young's moduli, in HSE06+D3", "method": {"name": "small strains in HSE06, starting from the crystal as relaxed in HSE06+D3", "program": "dft", "run_in": "HSE06+D3", "as_run": ["The DFT code strained the relaxed crystal in HSE06+D3. Its stresses are corrected for a coarse k-mesh by runs of r²SCAN+rVV10. r²SCAN+rVV10 has next to no gap there, so a second coarse mesh checks that correction."], "in_general": "The crystal is relaxed in HSE06, with D3 dispersion if its ground state is in HSE06+D3 or has layers, chains or molecules, and strained slightly along each independent direction, in its magnetic order. Each cell's atoms are relaxed on a coarse k-mesh, and r²SCAN's change of stress on a fine one corrects for that, except in magnetic, correlated or nearly gapless insulators. The moduli are Hill's means at 0 K. The DFT code relaxes the crystal and each strained cell's atoms, and gives the stresses. Our own scripts combine them and fit the constants.", "caveats": ["Those differ slightly, which adds to the error of any difference between the runs, and can by itself fail a check."]}, "notes": ["The DFT code strained the relaxed crystal in HSE06+D3. Its stresses are corrected for a coarse k-mesh by runs of r²SCAN+rVV10. r²SCAN+rVV10 has next to no gap there, so a second coarse mesh checks that correction."], "caution": "Some of these results are doubtful; see the notes after them.", "values": {"bulk_modulus_in_HSE06+D3_in_GPa": 193, "shear_modulus_in_HSE06+D3_in_GPa": 34, "Young's_modulus_in_HSE06+D3_in_GPa": 97}, "structure": {"cell": {"a": 5.077}, "sites": [["Nb", "6c", 0.25, 0, 0.5], ["Al", "2a", 0, 0, 0]], "relaxed_in": "HSE06+D3", "starting_structure": "a calculated one from the Materials Project"}, "notes_on_the_results": {"notes": ["Elastic constants in GPa (atoms relaxed under strains of about 2%): C₁₁ = 318, C₁₂ = 131, C₄₄ = 14.7.", "A polycrystal, by Hill's mean: bulk modulus 193 GPa, shear modulus 34.2 GPa, Young's modulus 96.9 GPa, Poisson's ratio 0.42. The crystal is so anisotropic that the mean is only a rough guide, since Reuss's and Voigt's bounds put the shear modulus between 22.2 and 46.2 GPa.", "A strain moves atoms by up to 0.06 Å, so a constant may depend on the strain's size.", "With 128 k-points on the coarse mesh in place of 125, the bulk and shear moduli are 192 and 33.0 GPa, and single strains' stiffnesses move by up to 8%.", "Held at HSE06+D3's lattice and not its own, and with its atoms relaxed, r²SCAN+rVV10 gives a bulk modulus of 211 GPa and a shear modulus of 51.1 GPa."], "on_the_method": {"caveats": ["With 128 k-points on the coarse mesh in place of 125, the bulk and shear moduli are 192 and 33.0 GPa, and single strains' stiffnesses move by up to 8%."]}}, "run_times": {"this_calculation": ["r²SCAN+rVV10 relaxation in a fixed cell for the elastic constants, 3 runs (8 atoms, 13×13×13 k-mesh): from 4 s (1 step) to 45 s (6 steps) on 16 vCPUs (AMD EPYC), summing to 90 s.", "HSE06+D3 relaxation in a fixed cell for the elastic constants, 2 runs (8 atoms, 5×5×5 k-mesh): 65 s (4 steps) and 97 s (5 steps) on 16 vCPUs (AMD EPYC).", "r²SCAN+rVV10 single point for the elastic constants, 4 runs (8 atoms): from 8 s (5×5×5 k-mesh) to 9 s (128 k-points) on 4 vCPUs (AMD EPYC), summing to 33 s.", "r²SCAN+rVV10 single point for the elastic constants, 2 runs (8 atoms, 13×13×13 k-mesh): 8 s each on 16 vCPUs (AMD EPYC).", "HSE06+D3 single point for the elastic constants, 2 runs (8 atoms, 128 k-points): 32 to 35 s each on 16 vCPUs (AMD EPYC).", "Together these used 92 vCPU-minutes."]}}